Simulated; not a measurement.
{"formula": "Ag2PSe3", "space_group": "P2_12_12_1", "property": "spin–orbit splittings at the band edges", "method": {"name": "r²SCAN with spin–orbit coupling", "program": "dft", "known_error": "In our tests on 11 semiconductors with no atom heavier than tellurium, r²SCAN's split-off energies were typically 5% under the measured ones (in Carrier and Wei, arXiv:cond-mat/0403409), while its gaps are usually too narrow, and its spin splittings have had only one test against measurement (Sakano et al., arXiv:1205.3005)."}, "notes": ["The bands, and so the gap, were made self-consistent with spin–orbit coupling, with no atom moved.", "Coordinates of k are in the reciprocal axes of the conventional cell.", "The remaining notes are on the crystal's structure and ground state.", "r²SCAN puts Cu's and Ag's filled d levels too high, so such a compound's gap is typically 0.6 to 1.1 eV too narrow, and can close."], "structure": {"cell": {"a": 6.583, "b": 11.653, "c": 14.475}, "sites": [["Ag", "4a", 0.0325, 0.1966, 0.1094], ["Ag", "4a", 0.081, 0.3834, 0.6256], ["Ag", "4a", 0.0884, 0.6391, 0.6122], ["Ag", "4a", 0.2279, 0.2883, 0.3715], ["P", "4a", 0.07, 0.0049, 0.4558], ["P", "4a", 0.1112, 0.9707, 0.2991], ["Se", "4a", 0.0831, 0.6753, 0.0367], ["Se", "4a", 0.1103, 0.363, 0.9859], ["Se", "4a", 0.1288, 0.9868, 0.0187], ["Se", "4a", 0.1937, 0.4725, 0.2616], ["Se", "4a", 0.2051, 0.8831, 0.745], ["Se", "4a", 0.2364, 0.1962, 0.7867]], "relaxed_in": "r²SCAN", "starting_structure": "a measured one from the Crystallography Open Database"}, "values": {"r²SCAN_gap_without_the_coupling_eV": 1.35, "r²SCAN_gap_with_the_coupling_eV": 1.34, "valence_top_at": "near k = (0.42, 0.17, 0)", "conduction_bottom_at": "near k = (0, 0, 0.42)", "valence_spin_splitting_meV": 4, "conduction_spin_splitting_meV": 5, "conduction_spin_splitting_coefficient_α_eV_Å": 0.17}, "ground_state": {"method": "r²SCAN", "program": "dft", "energy_above_hull_meV_per_atom": 0, "magnetic_order": "none"}, "notes_on_the_results": {"notes": ["Without the coupling, neither edge is a threefold level that lies clear of the other bands, so no split-off energy is given.", "Spins at the valence edge: the band's two branches lie 3.6 meV apart. The edge lies 0.120 Å⁻¹ from the zone-boundary point k = (0.5, 0, 0), where time reversal makes them meet, and 34 meV higher than the band there. That is more than the splitting, so the edge has been moved by something else, and no linear coefficient describes it. Close to that point the band's branches part by 2αk, with α of 0.27 eV Å along [1 0 0] and next to nothing across it, which doesn't count as the edge's.", "Spins at the conduction edge: the band's two branches lie 5.1 meV apart. The edge lies 0.036 Å⁻¹ from the zone-boundary point k = (0, 0, 0.5), where time reversal makes them meet, and 2.6 meV lower than the band there. Near that point they part by 2αk, with a linear coefficient α of 0.17 eV Å along [0 0 1] and next to nothing across it. The spins keep mostly to one axis, along [0 0 1]. Their component along it makes up 100% of their squared length, with each direction of k weighted by its splitting squared. Rashba's pattern makes up 0% of the spins' squared length, with the same weights."]}, "run_times": {"this_property": ["r²SCAN+SOC single point with band energies (48 atoms, 8 k-points, with a search for the band edges over many further k-points): 19 min on 16 vCPUs (AMD EPYC)."]}}